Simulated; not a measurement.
{"series": "Responses to fields and strains: Hf0.5Zr0.5O2 with n Ca on cation sites and n anion vacancies, in a cell of 32 formula units, as a (001) film at +2% strain", "what_changes": "the number n", "about": "These values are gathered from the members' own records, and the series may have further members that aren't given here. A pair of members is compared in the methods that have both. The methods disagree on it if two put it in opposite orders, each by more than any stated margin, and it's otherwise too close to tell if one is within that margin. Signs are counted likewise. A percentage is null where the mean size is within the margin. Agreement between methods doesn't show that they're right.", "quantities": [{"quantity": "the polar phase's static permittivity normal to the film", "methods_and_checks": ["DFT, for one domain at 0 K, from structures that the learned potential PET-MAD proposed. Each functional has its own relaxations. Against measurements, the static permittivity of stress-free cells in r²SCAN+rVV10 had errors of −31 to +145% (8 values) in HfO2 and its alloys and −11 to +27% (6 values) in ZrO2 and its alloys."], "members": [{"member": "n = 0 (Hf16Zr16O64)", "r²SCAN+rVV10": 25.7, "r²SCAN": 26.9, "PBEsol": 26.7, "LDA": 24.6}, {"member": "n = 1 (Zr16Hf15CaO63)", "r²SCAN+rVV10": 26.6, "r²SCAN": 28.0, "PBEsol": 27.6, "LDA": 25.4}, {"member": "n = 2 (Hf15Zr15Ca2O62)", "r²SCAN+rVV10": 26.6, "r²SCAN": 27.7, "PBEsol": 27.6, "LDA": 25.6}], "agreement": {"margin": 0.3, "all methods": {"on_each_member's_sign": {"agree": 3, "disagree": 0}, "on_each_pair's_order": {"agree": 2, "disagree": 0, "too_close_to_tell": 1}}, "r²SCAN against r²SCAN+rVV10": {"on_each_member's_sign": {"agree": 3, "disagree": 0}, "on_each_pair's_order": {"agree": 2, "disagree": 0, "too_close_to_tell": 1}, "mean_difference": 1.23, "mean_absolute_difference_as_percent_of_the_mean_size": 4.7, "mean_absolute_difference_in_changes_between_members_as_percent_of_their_mean_size": 33.3}, "PBEsol against r²SCAN+rVV10": {"on_each_member's_sign": {"agree": 3, "disagree": 0}, "on_each_pair's_order": {"agree": 2, "disagree": 0, "too_close_to_tell": 1}, "mean_difference": 1.0, "mean_absolute_difference_as_percent_of_the_mean_size": 3.8, "mean_absolute_difference_in_changes_between_members_as_percent_of_their_mean_size": 0.0}, "LDA against r²SCAN+rVV10": {"on_each_member's_sign": {"agree": 3, "disagree": 0}, "on_each_pair's_order": {"agree": 2, "disagree": 0, "too_close_to_tell": 1}, "mean_difference": -1.1, "mean_absolute_difference_as_percent_of_the_mean_size": 4.2, "mean_absolute_difference_in_changes_between_members_as_percent_of_their_mean_size": 22.2}}}, {"quantity": "the polar phase's e33, in C/m²", "methods_and_checks": ["DFT, for one domain at 0 K, from structures that the learned potential PET-MAD proposed. Each functional has its own relaxations. Signs are for an axis along the polarisation, as counted from the fluorite structure. This quantity wasn't checked against measurements in HfO2 or ZrO2."], "members": [{"member": "n = 0 (Hf16Zr16O64)", "r²SCAN+rVV10": -2.15, "r²SCAN": -2.11, "PBEsol": -2.08, "LDA": -2.17}, {"member": "n = 1 (Zr16Hf15CaO63)", "r²SCAN+rVV10": -1.99, "r²SCAN": -1.96, "PBEsol": -1.91, "LDA": -2.0}, {"member": "n = 2 (Hf15Zr15Ca2O62)", "r²SCAN": -1.67, "PBEsol": -1.68, "LDA": -1.78}]}, {"quantity": "the polar phase's d33 with its plane clamped, in pm/V", "methods_and_checks": ["DFT, for one domain at 0 K, from structures that the learned potential PET-MAD proposed. Each functional has its own relaxations. Signs are for an axis along the polarisation, as counted from the fluorite structure. This quantity wasn't checked against measurements in HfO2 or ZrO2."], "members": [{"member": "n = 0 (Hf16Zr16O64)", "r²SCAN+rVV10": -6.04, "r²SCAN": -5.87, "PBEsol": -6.06, "LDA": -6.19}, {"member": "n = 1 (Zr16Hf15CaO63)", "r²SCAN+rVV10": -5.72, "r²SCAN": -5.65, "PBEsol": -5.71, "LDA": -5.78}, {"member": "n = 2 (Hf15Zr15Ca2O62)", "r²SCAN": -4.91, "PBEsol": -5.12, "LDA": -5.25}]}, {"quantity": "the monoclinic phase's static permittivity normal to the film, with its long axis (when stress-free) in the film's plane and its twofold axis in the film's plane", "methods_and_checks": ["DFT, for one domain at 0 K, from structures that the learned potential PET-MAD proposed. Each functional has its own relaxations. Against measurements, the static permittivity of stress-free cells in r²SCAN+rVV10 had errors of −31 to +145% (8 values) in HfO2 and its alloys and −11 to +27% (6 values) in ZrO2 and its alloys."], "members": [{"member": "n = 0 (Hf16Zr16O64)", "r²SCAN+rVV10": 20.9, "r²SCAN": 21.4, "PBEsol": 22.1, "LDA": 21.0}, {"member": "n = 1 (Zr16Hf15CaO63)", "r²SCAN+rVV10": 20.5, "r²SCAN": 20.9, "PBEsol": 21.6, "LDA": 20.5}, {"member": "n = 2 (Hf15Zr15Ca2O62)", "r²SCAN+rVV10": 20.0, "r²SCAN": 20.4, "PBEsol": 21.0, "LDA": 19.9}], "agreement": {"margin": 0.2, "all methods": {"on_each_member's_sign": {"agree": 3, "disagree": 0}, "on_each_pair's_order": {"agree": 3, "disagree": 0}}, "r²SCAN against r²SCAN+rVV10": {"on_each_member's_sign": {"agree": 3, "disagree": 0}, "on_each_pair's_order": {"agree": 3, "disagree": 0}, "mean_difference": 0.433, "mean_absolute_difference_as_percent_of_the_mean_size": 2.1, "mean_absolute_difference_in_changes_between_members_as_percent_of_their_mean_size": 11.1}, "PBEsol against r²SCAN+rVV10": {"on_each_member's_sign": {"agree": 3, "disagree": 0}, "on_each_pair's_order": {"agree": 3, "disagree": 0}, "mean_difference": 1.1, "mean_absolute_difference_as_percent_of_the_mean_size": 5.4, "mean_absolute_difference_in_changes_between_members_as_percent_of_their_mean_size": 22.2}, "LDA against r²SCAN+rVV10": {"on_each_member's_sign": {"agree": 3, "disagree": 0}, "on_each_pair's_order": {"agree": 3, "disagree": 0}, "mean_difference": 0.0, "mean_absolute_difference_as_percent_of_the_mean_size": 0.3, "mean_absolute_difference_in_changes_between_members_as_percent_of_their_mean_size": 22.2}}}]}